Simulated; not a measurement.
{"formula": "LaRu2Ga2", "space_group": "I4/mmm", "property": "plasma frequency and Fermi velocity", "method": {"name": "r²SCAN", "program": "The DFT code and BoltzTraP2 26.3.1", "known_error": "In our tests on 28 metals, its plasma frequencies missed the measured ones by 13% in the median and were mostly too high, most of all in the magnets Fe and FeSn, at 1.7 and 2.6 times the measured."}, "notes": ["BoltzTraP2 interpolated the bands from 180 irreducible k-points. The sums over the Fermi surface are at 300 K, without spin–orbit coupling. The plasma frequency is Drude's, unscreened. All electrons are taken to have one mean free path λ, which isn't calculated. Correlations that make electrons heavier are left out."], "values": {"plasma_frequency_eV": 3.6, "rms_fermi_velocity_1e5_m_per_s": 2.92, "resistivity_times_mean_free_path_1e-16_ohm_m2": 13.7, "lowest_plasma_frequency_eV": 2.86, "highest_plasma_frequency_eV": 4.75, "resistivity_times_mean_free_path_along_best_axis_1e-16_ohm_m2": 9.02, "resistivity_times_mean_free_path_along_worst_axis_1e-16_ohm_m2": 18.4}, "structure": {"cell": {"a": 4.326, "c": 10.16}, "sites": [["La", "2a", 0, 0, 0], ["Ru", "4e", 0, 0, 0.3845], ["Ga", "4d", 0, 0.5, 0.25]], "relaxed_in": "r²SCAN", "starting_structure": "a calculated one from the Alexandria database"}, "ground_state": {"method": "r²SCAN", "program": "dft", "energy_above_hull_meV_per_atom": 84, "magnetic_order": "none"}, "notes_on_the_results": {"notes": ["The plasma frequency is 2.86 eV in the ab plane and 4.75 along c, with a root mean square of 3.60. On their own k-mesh, these sums have 1.11 states per eV and atom at the Fermi level.", "The resistivity times λ is 18.4 × 10⁻¹⁶ Ω m² in the ab plane and 9.02 along c, with a harmonic mean of 13.7."]}, "run_times": {"this_property": ["r²SCAN single point with band energies, 3 runs (5 atoms, 512 k-points): from 11 s (bands at 89 k-points) to 28 s (bands at 320 k-points) on 4 vCPUs (Intel Xeon), summing to 54 s.", "BoltzTraP2, band interpolation and Boltzmann transport, 2 runs (5 atoms): 8 s (7 bands, 89 irreducible k-points) and 9 s (8 bands, 180 irreducible k-points) on 4 vCPUs (AMD EPYC).", "Together these used 4.7 vCPU-minutes."]}}